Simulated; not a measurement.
{"formula": "Cs5NpS6", "space_group": "C2/m", "property": "Mössbauer parameters", "of": {"nucleus": "237Np"}, "method": {"name": "r²SCAN+rVV10", "program": "dft", "known_error": "In our tests its isomer shifts missed 6 measured ones by 6 mm/s on average, of a range of 92."}, "notes": ["The parameters are for atoms at rest. They are calculated with harder PAW data than usual. Velocities are for the γ ray of 59.54 keV. The coupling is eQVzz, for the ground level's tabulated quadrupole moment Q of +3886 mb (Stone, IAEA, INDC(NDS)-0833, 2021).", "The isomer shift is against NpAl₂, from the density at the nucleus by a straight line that is fitted to the measured shifts of 6 sites. So few sites, of which only one is in a metal, make the known error itself unsure. The one of Np(VI) was missed by 16 mm/s when it was left out of the fit. We haven't compared this nucleus's calculated couplings with measured ones.", "Spin–orbit coupling is left out, which can move the gradients at and beside Np. In our tests it moved some heavy elements' by next to nothing, and Bi's in Bi₂Se₃ by over half.", "The remaining notes are on the crystal's structure and ground state.", "With spin–orbit coupling a gap in r²SCAN+rVV10 is usually too narrow, so it needn't be nearer the real one than the gap without."], "caution": "The crystal's structure or ground state is in some doubt; see the notes after the results.", "values": {"sites": {"Np": {"isomer_shift_mm_per_s": -48, "quadrupole_coupling_mm_per_s": null}}}, "structure": {"cell": {"a": 8.311, "b": 13.914, "c": 7.864, "beta": 110.07}, "sites": [["Cs", "2a", 0, 0, 0], ["Cs", "4g", 0, 0.3171, 0], ["Cs", "4h", 0, 0.1617, 0.5], ["Np", "2d", 0, 0.5, 0.5], ["S", "4i", 0.3245, 0, 0.7029], ["S", "8j", 0.1903, 0.3724, 0.6937]], "relaxed_in": "r²SCAN+rVV10", "starting_structure": "a calculated one from the Alexandria database"}, "ground_state": {"method": "r²SCAN+rVV10", "program": "dft", "energy_above_hull_meV_per_atom": 108, "magnetic_order": "none"}, "notes_on_the_results": {"notes": ["At Np the calculation gives a quadrupole coupling eQVzz of −4.82 mm/s, from Vzz = −2.46 at 72° to its shortest bond (to S) and η = 0.12, with Vzz in 10²¹ V/m².", "No quadrupole coupling is given as a value, since the f shell may be partly filled, and this calculation can't be relied on for which of its orbitals are filled.", "The remaining notes are on the crystal's structure and ground state.", "At its size, the gap in r²SCAN+rVV10 is typically 20 to 40% too narrow, by our tests, and can be under half the real one."]}, "run_times": {"this_property": ["r²SCAN+rVV10 single point with electric field gradients (12 atoms, 96 k-points, 800 eV cutoff): 1.8 min on 16 vCPUs (Intel Xeon)."]}}